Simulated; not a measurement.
{"material": "amorphous Hf₇₇Si₂₃ oxide", "family": "amorphous high-κ oxides", "design": {"base": "Hf", "second": "Si", "second_percent": 23, "third": null, "third_percent": 0, "fourth": null, "fourth_percent": 0, "nitrogen": 0}, "nominal_atomic_percent": {"Hf": 25.67, "O": 66.67, "Si": 7.67}, "method": "The learned potential PET-MAD-S 1.6 cooled 6 melts of about 102 atoms (starting temperature 4000 to 4500 K) at 87 to 99 K/ps, with its pressure corrected to DFT's, to 45% of their starting temperature, and then to 300 K in a few ps. r²SCAN+rVV10 then relaxed each glass's atoms and volume at 0 K. Springs kept the hot anions from pairing. So fast a quench leaves more disorder than a real glass has, and the composition may really crystallise or unmix. VASP then calculated the cells in r²SCAN+rVV10 at one k-point, without spin. A cell counts as relaxed if no force is over 0.15 eV/Å. A learned potential proposes how the ions follow a strain or a field, and directions in which it slides are pinned. That can leave one cell's modulus a fifth too high. The moduli are Voigt's averages, an upper bound. Neighbours are counted within 1.32 times the cation's usual distance to its three nearest anions, and their means are over the cations. The mean bond length averages each kind of bond's median. The formation energy is from the elements' crystals and molecules, whose runs had their own cutoff and k-meshes, with no correction. The electrons' responses are plain r²SCAN's. The spectrum is of independent electrons on a finer mesh, with the empty bands raised by HSE06's shift. Tauc's line is fitted where α is 30,000 to 200,000 per cm, and no gap is given where it ends well below the cells' lowest transitions. The index is at 633 nm, from ε∞ in a finite field, with that spectrum's dispersion.", "check_against_measurements": {"summary": "Against measurements on dense films and bulk glasses of oxides and oxynitrides, this method's mean error, and its root-mean-square error in a change, were: density 1% low and 5% (45 cases); Young's modulus 18% low and 21% (29 cases); index 1% high and 3% (34 cases); dielectric constant κ 3% low and 37% (76 cases); Tauc gap 13% low and 23% (31 cases, and 1 with no value). Over amorphous materials of all sorts, they were 1% high and 2% for 50 bond lengths, and 1% high and 13% for 53 coordination numbers. No formation energy or thermal conductivity was compared.", "properties": {"density": {"bar": "met", "least_change_taken_as_resolved": "12%"}, "Young's modulus": {"bar": "missed, with an error in a change of 21% (23% among films), against a bar of 11% and 64% for predicting no change", "least_change_taken_as_resolved": "26%"}, "refractive index": {"bar": "missed, with an error in a change of 4.1% among films, against a bar of 3.5% and 19% for predicting no change", "least_change_taken_as_resolved": "7%"}, "dielectric constant κ": {"bar": "missed, with an error in a change of 37% (45% among films), against a bar of 15% and 90% for predicting no change", "least_change_taken_as_resolved": "57%"}, "Tauc gap": {"bar": "missed, with an error in a change of 23%, against a bar of 9% and 39% for predicting no change", "least_change_taken_as_resolved": "26%"}, "mean bond length": {"bar": "missed, with an error in a change of 2.7% among films, against a bar of 2% and 22% for predicting no change", "least_change_taken_as_resolved": "4%"}, "mean coordination number": {"bar": "missed, with an error in a change of 13% (15% among films), against a bar of 10% and 69% for predicting no change", "least_change_taken_as_resolved": "17%"}}}, "density_g_per_cm3": {"mean": 7.714, "standard_error": 0.018, "cells": 6}, "youngs_modulus_gpa": {"mean": 121.414, "standard_error": 7.725, "cells": 6}, "refractive_index": {"mean": 1.951, "standard_error": 0.004, "cells": 4}, "static_dielectric_constant": {"mean": 14.669, "standard_error": 0.422, "cells": 4}, "tauc_gap_ev": {"mean": 5.69, "standard_error": 0.063, "cells": 4}, "mean_coordination": {"mean": 5.833, "standard_error": 0.045, "cells": 6}, "mean_bond_length_angstrom": {"mean": 2.036, "standard_error": 0.002, "cells": 6}, "formation_energy_ev_per_atom": {"mean": -3.526, "standard_error": 0.007, "cells": 6}, "reuss_lower_bound_on_youngs_modulus_gpa": 101.991, "neighbours": {"Hf": {"O": {"number": 6.372, "median_distance_angstrom": 2.113}}, "O": {"Hf": {"number": 2.448, "median_distance_angstrom": 2.113}, "Si": {"number": 0.468, "median_distance_angstrom": 1.635}}, "Si": {"O": {"number": 4.043, "median_distance_angstrom": 1.635}}}, "spectrum": {"note": "Near and below the gap it includes the defect states that so fast a quench leaves.", "photon_energy_ev": [4.7, 5.2, 5.7, 6.2, 6.7, 7.2, 7.7, 8.2, 8.7], "epsilon_2": [0.0, 0.0, 0.05, 0.315, 1.059, 2.301, 3.49, 4.177, 4.448]}, "notes_on_the_results": {"remarks": ["HSE06's highest filled and lowest empty levels at Γ, which may be a defect's, lie 5.33, 5.92, 5.83, 5.45 eV apart in the cells. It puts the six levels on each side of the gap 1.13 eV further apart, on average, than r²SCAN does.", "Tauc's line is fitted to the cells' mean r²SCAN spectrum of independent electrons, raised by that much, where α is 30,000 to 200,000 cm⁻¹. α first reaches 10,000 cm⁻¹ at 5.90 eV and 100,000 cm⁻¹ at 6.55 eV.", "The cells' own indices are 1.962, 1.943, 1.945, 1.953, and those cells' mean density is 7.714 g/cm³."]}, "run_times": ["melt and quench on the learned potential PET-MAD-S 1.6 (with VASP's single points, to correct its pressure), 6 runs (99 to 102 atoms): 5,504 to 9,120 s each on 4 vCPUs (AMD EPYC, Intel Xeon).", "r²SCAN+rVV10 relaxation in VASP, 6 runs (99 to 102 atoms): 372 to 850 s each on 16 vCPUs (AMD EPYC).", "r²SCAN response to a field in VASP, 4 runs (99 to 102 atoms): 1,213 to 2,368 s each on 16 vCPUs (AMD EPYC, Intel Xeon).", "r²SCAN+rVV10 force constants in VASP, 4 runs (99 to 102 atoms): 587 to 703 s each on 16 vCPUs (AMD EPYC, Intel Xeon).", "r²SCAN+rVV10 elastic constants in VASP, 6 runs (99 to 102 atoms): 792 to 1,336 s each on 16 vCPUs (AMD EPYC, Intel Xeon).", "HSE06 levels in VASP, 4 runs (99 to 102 atoms): 244 to 331 s each on 16 vCPUs (AMD EPYC, Intel Xeon).", "r²SCAN optical spectrum in VASP, 4 runs (99 to 102 atoms): 431 to 1,361 s each on 16 vCPUs (AMD EPYC, Intel Xeon)."]}